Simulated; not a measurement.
{"formula": "Cu3Al", "space_group": "P6_3/mmc", "property": "plasma frequency and Fermi velocity", "method": {"name": "r²SCAN", "program": "The DFT code and BoltzTraP2 26.3.1", "known_error": "In our tests on 28 metals, its plasma frequencies missed the measured ones by 13% in the median and were mostly too high, most of all in the magnets Fe and FeSn, at 1.7 and 2.6 times the measured."}, "notes": ["BoltzTraP2 interpolated the bands from 444 irreducible k-points. The sums over the Fermi surface are at 300 K, without spin–orbit coupling. The plasma frequency is Drude's, unscreened. All electrons are taken to have one mean free path λ, which isn't calculated. Correlations that make electrons heavier are left out."], "values": {"plasma_frequency_eV": 8.08, "rms_fermi_velocity_1e5_m_per_s": 9.98, "resistivity_times_mean_free_path_1e-16_ohm_m2": 8.01, "lowest_plasma_frequency_eV": 7.53, "highest_plasma_frequency_eV": 9.08, "resistivity_times_mean_free_path_along_best_axis_1e-16_ohm_m2": 6.6, "resistivity_times_mean_free_path_along_worst_axis_1e-16_ohm_m2": 8.97}, "structure": {"cell": {"a": 5.158, "c": 4.187}, "sites": [["Cu", "6h", 0.8344, 0.6688, 0.25], ["Al", "2c", "1/3", "2/3", 0.25]], "relaxed_in": "r²SCAN", "starting_structure": "a calculated one from the Materials Project"}, "ground_state": {"method": "r²SCAN", "program": "dft", "energy_above_hull_meV_per_atom": 0, "magnetic_order": "none"}, "notes_on_the_results": {"notes": ["The plasma frequency is 7.53 eV in the ab plane and 9.08 along c, with a root mean square of 8.08.", "The resistivity times λ is 8.97 × 10⁻¹⁶ Ω m² in the ab plane and 6.60 along c, with a harmonic mean of 8.01."]}, "run_times": {"this_property": ["r²SCAN single point with band energies, 2 runs (8 atoms, 640 k-points): 10 s (bands at 72 k-points) and 18 s (bands at 189 k-points) on 4 vCPUs (AMD EPYC).", "r²SCAN single point with band energies, 3 runs (8 atoms, 640 k-points): from 8 s (bands at 444 k-points) to 13 s (bands at 320 k-points) on 16 vCPUs (AMD EPYC), summing to 32 s.", "BoltzTraP2, band interpolation and Boltzmann transport, 3 runs (8 atoms, 5 bands): from 9 s (72 irreducible k-points) to 13 s (444 irreducible k-points) on 4 vCPUs (AMD EPYC), summing to 31 s.", "Together these used 12 vCPU-minutes."]}}